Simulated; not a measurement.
{"formula": "Bi7O5F11", "space_group": "C2", "property": "effective masses", "method": {"name": "r²SCAN without spin–orbit coupling or phonons, as the bare bands' conductivity masses, averaged over each edge's carriers at 300 K", "program": "The DFT code and BoltzTraP2 26.3.1"}, "notes": ["A carrier's mass is the harmonic mean over directions.", "The distance to the next band is the least at one k-point, among the states within 0.1 eV of the edge.", "Spin–orbit coupling on its heavy atoms can change the masses markedly.", "Values are capped at 50 mₑ. A heavier mass is only rough, and the interpolation's noise can make it far too light.", "Coordinates of k are in the reciprocal axes of the conventional cell.", "The remaining notes are on the crystal's structure and ground state.", "With spin–orbit coupling a gap in r²SCAN is usually too narrow, so it needn't be nearer the real one than the gap without."], "caution": "Some of these results are doubtful; see the notes after them.", "structure": {"cell": {"a": 13.547, "b": 5.536, "c": 9.178, "beta": 95.73}, "sites": [["Bi", "2a", 0, 0, 0], ["Bi", "4c", 0.0693, 0.6078, 0.7119], ["Bi", "4c", 0.1251, 0.0232, 0.4206], ["Bi", "4c", 0.193, 0.5953, 0.1392], ["O", "2b", 0, 0.8096, 0.5], ["O", "4c", 0.0573, 0.8233, 0.2257], ["O", "4c", 0.107, 0.7295, 0.9499], ["F", "2b", 0, 0.3037, 0.5], ["F", "4c", 0.0578, 0.3321, 0.2169], ["F", "4c", 0.1418, 0.972, 0.6918], ["F", "4c", 0.179, 0.2434, 0.981], ["F", "4c", 0.1894, 0.6587, 0.4643], ["F", "4c", 0.2439, 0.9671, 0.2419]], "relaxed_in": "r²SCAN", "starting_structure": "a measured one from the Crystallography Open Database"}, "values": {"electron_mass_mₑ": 1.0, "electron_masses_by_direction_mₑ": {"along b": 0.7, "at 18° from a": 0.89, "at 18° from the normal to the ab plane": 2.7}, "electron_density_of_states_mass_mₑ": 1.3, "effective_density_of_conduction_states_at_300_K_per_cm3": 3.5e+19, "conduction_bottom_at": "zone-boundary point k = (1, 0, 0)", "distance_to_the_next_conduction_band_eV": 0.26, "hole_mass_mₑ": 8.3, "hole_masses_by_direction_mₑ": {"normal to the ab plane": 3.2, "along a": 24, "along b": "over 50"}, "hole_density_of_states_mass_mₑ": 16, "effective_density_of_valence_states_at_300_K_per_cm3": 1.5e+21, "valence_top_at": "near k = (0, 0.35, 0.5)", "distance_to_the_next_valence_band_eV": 0.11}, "ground_state": {"method": "r²SCAN", "program": "dft", "energy_above_hull_meV_per_atom": 0, "magnetic_order": "none"}, "notes_on_the_results": {"notes": ["Holes, whose edge lies at a point near k = (0, 0.35, 0.5): 3.25 mₑ normal to the ab plane, 24.4 along a and 70 along b, with a harmonic mean of 8.26. Their density-of-states mass, with all bands and valleys, is 15.6 mₑ. At the edge's own wavevector, the next band lies 0.28 eV lower. Among the states within 0.1 eV of the edge, that vertical distance falls to about 0.11 eV.", "HSE06 puts the valence top at zone-boundary point k = (1, 0, 0), so the holes' masses may differ from these.", "The remaining notes are on the crystal's structure and ground state.", "Without spin–orbit coupling, a wide gap in r²SCAN of an oxide of Bi is typically within about 10% of the measured edge of absorption."], "on_the_method": {"known_error": "We have no test on bands as narrow as its holes', whose masses depend strongly on the functional, and whose real carriers often hop as small polarons."}}, "run_times": {"this_property": ["r²SCAN single point with band energies, 5 runs (23 atoms, 30 k-points): from 19 s (bands at 50 k-points) to 67 s (bands at 281 k-points) on 16 vCPUs (AMD EPYC), summing to 4.1 min.", "BoltzTraP2, band interpolation and Boltzmann transport (23 atoms, 8 bands, 548 irreducible k-points): 6 s on 4 vCPUs (Intel Xeon).", "Together these used 66 vCPU-minutes."]}}